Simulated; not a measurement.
{"formula": "Rb2Pt2Cd", "space_group": "R-3m", "property": "plasma frequency and Fermi velocity", "method": {"name": "r²SCAN+rVV10", "program": "The DFT code and BoltzTraP2 26.3.1", "known_error": "In our tests on 28 metals, its plasma frequencies missed the measured ones by 13% in the median and were mostly too high, most of all in the magnets Fe and FeSn, at 1.7 and 2.6 times the measured."}, "notes": ["BoltzTraP2 interpolated the bands from 968 irreducible k-points. The sums over the Fermi surface are at 300 K, without spin–orbit coupling. The plasma frequency is Drude's, unscreened. All electrons are taken to have one mean free path λ, which isn't calculated. Correlations that make electrons heavier are left out."], "values": {"plasma_frequency_eV": 4.19, "rms_fermi_velocity_1e5_m_per_s": 7.49, "resistivity_times_mean_free_path_1e-16_ohm_m2": 21.5, "lowest_plasma_frequency_eV": 2.28, "highest_plasma_frequency_eV": 4.87, "resistivity_times_mean_free_path_along_best_axis_1e-16_ohm_m2": 16.1, "resistivity_times_mean_free_path_along_worst_axis_1e-16_ohm_m2": 65.8}, "structure": {"cell": {"a": 4.662, "c": 31.445}, "sites": [["Rb", "6c", 0, 0, 0.4244], ["Pt", "6c", 0, 0, 0.3265], ["Cd", "3a", 0, 0, 0]], "relaxed_in": "r²SCAN+rVV10", "starting_structure": "a calculated one from the Alexandria database"}, "ground_state": {"method": "r²SCAN+rVV10", "program": "dft", "energy_above_hull_meV_per_atom": 74, "magnetic_order": "none"}, "notes_on_the_results": {"notes": ["The plasma frequency is 4.87 eV in the ab plane and 2.28 along c, with a root mean square of 4.19. On their own k-mesh, these sums have 0.47 states per eV and atom at the Fermi level.", "The resistivity times λ is 16.1 × 10⁻¹⁶ Ω m² in the ab plane and 65.8 along c, with a harmonic mean of 21.5."]}, "run_times": {"this_property": ["r²SCAN+rVV10 single point with band energies (5 atoms, 338 k-points, bands at 49 k-points): 15 s on 4 vCPUs (Intel Xeon).", "r²SCAN+rVV10 single point with band energies, 6 runs (5 atoms, 338 k-points): from 10 s (bands at 132 k-points) to 24 s (bands at 968 k-points) on 16 vCPUs (Intel Xeon), summing to 88 s.", "BoltzTraP2, band interpolation and Boltzmann transport, 4 runs (5 atoms, 2 bands): from 4 s (49 irreducible k-points) to 8 s (968 irreducible k-points) on 4 vCPUs (Intel Xeon), summing to 21 s.", "Together these used 26 vCPU-minutes."]}}